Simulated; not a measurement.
{"formula": "Ba2CuMgMn2F14", "space_group": "P-1", "property": "electric field gradients and quadrupole couplings", "method": {"name": "r²SCAN+U (U = 3 eV on Cu and 1.7 eV on Mn)", "program": "dft", "known_error": "In our tests on 74 crystals, none a known magnet or with a U, 83 quadrupole couplings lay typically 10% from the measured ones, but small ones can be far off, and in four salts with nearly degenerate d orbitals Fe's Mössbauer splittings were mostly 1.6 to 3 times too large."}, "notes": ["The gradients are for atoms at rest. Vzz is the tensor's principal value of largest size. A coupling is the size of eQVzz/h, for the isotope's tabulated quadrupole moment Q (Stone, IAEA, INDC(NDS)-0833, 2021). A site's number counts its element's sites in the structure's order.", "The gradients are those of the magnetic state, whose order, uneven filling of the orbitals or slight distortion can give a site a gradient or an asymmetry that the structure's symmetry forbids. Where it makes a site's atoms differ, the largest is given. An NQR line leaves out the hyperfine field of that order, which would split it.", "The remaining notes are on the crystal's structure and ground state.", "In our tests on five chlorides and bromides, the gap in r²SCAN with a U was up to 1.5 eV too narrow. We have tested no fluoride, whose gap may be several eV too narrow.", "r²SCAN+U can choose the wrong magnetic order, or give one to a crystal that really has none.", "Where Cu is beyond divalent, the gap and the moments can be false: r²SCAN with a U gave both to LaCuO₃, whose films are paramagnetic metals (Wang et al., arXiv:2504.07369, 2025)."], "caution": "Some of these results are doubtful; see the notes after them.", "values": {"sites": {"Ba1": {"Vzz_1e21_V_per_m2": -6.61, "asymmetry": 0.75, "isotope": "137Ba", "quadrupole_coupling_size_MHz": 37.7, "highest_NQR_line_MHz": 20.5}, "Ba2": {"Vzz_1e21_V_per_m2": -2.95, "asymmetry": 0.79, "isotope": "137Ba", "quadrupole_coupling_size_MHz": 16.8, "highest_NQR_line_MHz": 9.24}, "Cu1": {"Vzz_1e21_V_per_m2": -20.1, "asymmetry": 0.14, "Vzz_axis": "at 90° to its shortest bond (to F)", "isotope": "63Cu", "quadrupole_coupling_size_MHz": 107, "highest_NQR_line_MHz": 53.6}, "Cu2": {"Vzz_1e21_V_per_m2": -22.6, "asymmetry": 0.1, "Vzz_axis": "at 89° to its shortest bond (to F)", "isotope": "63Cu", "quadrupole_coupling_size_MHz": 120, "highest_NQR_line_MHz": 60.1}, "Mg": {"Vzz_1e21_V_per_m2": -0.86, "asymmetry": 0.82, "isotope": "25Mg", "quadrupole_coupling_size_MHz": 4.15, "highest_NQR_line_MHz": 1.13}, "Mn1": {"Vzz_1e21_V_per_m2": -7.01, "asymmetry": 0.98, "isotope": "55Mn", "quadrupole_coupling_size_MHz": 55.9, "highest_NQR_line_MHz": 14.8}, "Mn2": {"Vzz_1e21_V_per_m2": -6.24, "asymmetry": 0.56, "isotope": "55Mn", "quadrupole_coupling_size_MHz": 49.8, "highest_NQR_line_MHz": 14.2}, "F1": {"Vzz_1e21_V_per_m2": 8.72, "asymmetry": 0.58}, "F2": {"Vzz_1e21_V_per_m2": 7.36, "asymmetry": 0.26}, "F3": {"Vzz_1e21_V_per_m2": 8.31, "asymmetry": 0.29}, "F4": {"Vzz_1e21_V_per_m2": -3.06, "asymmetry": 0.49}, "F5": {"Vzz_1e21_V_per_m2": 8.51, "asymmetry": 0.45}, "F6": {"Vzz_1e21_V_per_m2": 10.4, "asymmetry": 0.14}, "F7": {"Vzz_1e21_V_per_m2": 9.36, "asymmetry": 0.49}, "F8": {"Vzz_1e21_V_per_m2": 9.62, "asymmetry": 0.26}, "F9": {"Vzz_1e21_V_per_m2": 8.68, "asymmetry": 0.31}, "F10": {"Vzz_1e21_V_per_m2": 7.01, "asymmetry": 0.22}, "F11": {"Vzz_1e21_V_per_m2": 9.1, "asymmetry": 0.47}, "F12": {"Vzz_1e21_V_per_m2": 10.0, "asymmetry": 0.62}, "F13": {"Vzz_1e21_V_per_m2": 10.3, "asymmetry": 0.55}, "F14": {"Vzz_1e21_V_per_m2": 3.99, "asymmetry": 0.4}}}, "structure": {"cell": {"a": 5.262, "b": 7.287, "c": 14.592, "alpha": 87.02, "beta": 89.92, "gamma": 70.56}, "sites": [["Ba", "2i", 0.2431, 0.3721, 0.3736], ["Ba", "2i", 0.3755, 0.3642, 0.8774], ["Cu", "1a", 0, 0, 0], ["Cu", "1b", 0, 0, 0.5], ["Mg", "2i", 0.0301, 0.0305, 0.7504], ["Mn", "2i", 0.3709, 0.2393, 0.1276], ["Mn", "2i", 0.3925, 0.2315, 0.6243], ["F", "2i", 0.0257, 0.0811, 0.3737], ["F", "2i", 0.0912, 0.271, 0.5438], ["F", "2i", 0.0969, 0.206, 0.2088], ["F", "2i", 0.0979, 0.3004, 0.7288], ["F", "2i", 0.1146, 0.8871, 0.1223], ["F", "2i", 0.1531, 0.4832, 0.0902], ["F", "2i", 0.2368, 0.1438, 0.0117], ["F", "2i", 0.3399, 0.4907, 0.5985], ["F", "2i", 0.3446, 0.7772, 0.2863], ["F", "2i", 0.3622, 0.7162, 0.9533], ["F", "2i", 0.3727, 0.8359, 0.4911], ["F", "2i", 0.3831, 0.9959, 0.8339], ["F", "2i", 0.4073, 0.9837, 0.6584], ["F", "2i", 0.4775, 0.6382, 0.7727]], "relaxed_in": "r²SCAN+U (U = 3 eV on Cu and 1.7 eV on Mn)", "starting_structure": "a calculated one from the Materials Project"}, "ground_state": {"method": "r²SCAN+U", "program": "dft", "energy_above_hull_meV_per_atom": 26, "magnetic_order": "ferrimagnetic", "kind_of_order_is_decided_in_this_method": false}, "notes_on_the_results": {"notes": ["By Löwdin's projections, Cu1's d orbitals hold 9.16 electrons, and dxy + dx²−y² − (dxz + dyz)/2 − dz² is −0.76, with z along the axis of Vzz; Cu2's d orbitals hold 9.16 electrons, and dxy + dx²−y² − (dxz + dyz)/2 − dz² is −0.77, with z along the axis of Vzz. These counts move charge from anions to cations, so they compare only between sites with like neighbours, and to about 0.03 electron. A positive imbalance makes Vzz more positive, but uneven p orbitals, which aren't counted, often outweigh it.", "Where the asymmetry is near 1, Vzz's sign and axis say little.", "The remaining notes are on the crystal's structure and ground state.", "The crystal's relaxation began in space group P1 with 40 atoms in the primitive cell, and ended within 0.03 Å of the higher symmetry of space group P-1.", "The magnetic order is undecided, since the lowest states are too close to rank with confidence.", "The electrons with a U may settle in several states, and this is the lowest that a search found in this cell."]}, "run_times": {"this_property": ["r²SCAN+U single point with electric field gradients (40 atoms, 112 k-points, spin-polarised): 6.8 min on 16 vCPUs (AMD EPYC).", "r²SCAN+U single point (40 atoms, 112 k-points, spin-polarised): 4.2 min on 16 vCPUs (AMD EPYC).", "Together these used 2.9 vCPU-hours."]}}